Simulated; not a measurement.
{"formula": "CdZn4Te4S", "space_group": "Imm2", "property": "point defect", "of": {"defect": "Al on Zn's site", "site": ["Zn", "4d", 0, 0.4078, 0.0528]}, "method": {"name": "HSE06 supercell at one k-point, with the atoms held where r²SCAN+rVV10 left them after a search in PBEsol, and corrected for its size", "program": "VASP 6.6.1, with our DFT code for the band gap and the permittivities, and pydefect 0.10.1 for the correction", "known_error": "Twenty donors' levels were 0.13 eV from measured ones on average, but the eight deeper than 0.1 eV were 0.3 off and the worst 1.2."}, "notes": ["Charges from +1 to −1 were calculated, in a supercell of 50 atoms whose images lie 10.5 Å apart. There, at one mean-value k-point, away from Γ, VASP relaxed 13 defect structures with PBEsol, and then, with r²SCAN+rVV10, the best at each charge that the defect held. A relaxation stops, often at its first step in the second functional, once it is predicted to gain under 4 meV more in the first or 8 meV in the second, and that gain is counted. One that runs out of steps may have up to 50 meV left. The size correction (after Kumagai and Oba) uses a static permittivity of 10.2 to 10.3 by axis. Of two sites it is on the one that is lowest at a charge of +1, by 0.12 eV in PBEsol. Its other charges were started only there, and on another site its levels may differ.", "Only the nearest neighbours are listed, so longer bonds may be left out.", "A shallow level's depth isn't the hybrid's own, since the model takes its mass and permittivity from the study in r²SCAN.", "The remaining notes are on the crystal's structure and ground state.", "The gap in r²SCAN+rVV10 is typically 20 to 30% too narrow, by our tests.", "With spin–orbit coupling a gap in r²SCAN+rVV10 is usually too narrow, so it needn't be nearer the real one than the gap without."], "structure": {"cell": {"a": 4.276, "b": 21.19, "c": 6.039}, "sites": [["Cd", "2a", 0, 0, 0], ["Zn", "4d", 0, 0.2031, 0.0543], ["Zn", "4d", 0, 0.4078, 0.0528], ["Te", "4d", 0, 0.1009, 0.3018], ["Te", "4d", 0, 0.3045, 0.3023], ["S", "2b", 0, 0.5, 0.2638]], "relaxed_in": "r²SCAN+rVV10", "starting_structure": "a calculated one, made by putting other elements into a structure from the Materials Project or the Crystallography Open Database and relaxing it with the learned potential PET-OMat"}, "values": {"host_band_gap_eV": 2.01, "stable_charges": [1, 0], "transition_levels": [{"charges": "+1/0", "above_valence_band_eV": 1.99, "below_conduction_band_eV": 0.02, "kind": "shallow donor"}]}, "ground_state": {"method": "r²SCAN+rVV10", "program": "our DFT code", "energy_above_hull_meV_per_atom": 28, "magnetic_order": "none"}, "notes_on_the_results": {"notes": ["VASP then ran HSE06 on three of the defect's structures and on the perfect cell, with the atoms held. Those are the states that were stable in r²SCAN or might become so, and the hybrid hasn't tested any other charge. The valence-band top is the perfect cell's highest level, moved by r²SCAN's step from its k-point to the true top, and the gap of 2.0 eV is HSE06's by our DFT code. These values leave out spin–orbit coupling, which narrows the ground state's gap by 0.20 eV.", "As the Fermi level rises through the gap, the defect's charge goes from +1 to 0. (+1/0) is shallow: no deeper state of its electron was found, and a hydrogen-like model with a calculated band mass of 0.14 free-electron masses binds it by roughly 0.018 eV. No negative state was found to be stable in the gap (though the crossing (+1/−1) lies only 0.11 eV inside the conduction band).", "Counting from the valence-band top, the study from r²SCAN+rVV10's energies, in the same gap, has (+1/0) shallow, about 0.018 eV from the conduction-band bottom by a hydrogen-like model.", "At a charge of +1, it has 1 S at 2.29 Å and 3 Te at 2.63 to 2.66 Å, where Zn had 1 S at 2.33 Å and 3 Te at 2.63 to 2.66 Å."]}, "run_times": {"this_property": ["Our DFT code, r²SCAN single point (10 atoms, 36 k-points): 5 s on 4 vCPUs (AMD EPYC 9R45).", "Our DFT code, r²SCAN single point (10 atoms, 200 k-points): 8 s on 16 vCPUs (Intel Xeon).", "Our DFT code, r²SCAN single point with band energies, 3 runs (10 atoms): from 15 s (36 k-points, bands at 4 k-points) to 32 s (36 k-points, bands at 60 k-points) on 4 vCPUs (Intel Xeon), summing to 68 s.", "Our DFT code, HSE06 single point with band energies (10 atoms, 48 k-points, bands at 1 k-point): 57 s on 16 vCPUs (AMD EPYC).", "Our DFT code, r²SCAN DFPT Γ-point phonons, permittivity and Born charges with their ground state (10 atoms, 64 k-points, 432-point k-mesh for the density and further k-points of its own for the field's response): 7 s on one H100 GPU.", "pydefect, finite-size charge corrections, 15 runs: 2 to 3 s each on 4 vCPUs, summing to 40 s.", "Its runs, timed or not, include those on the perfect crystal, and the semilocal search for the defect's structures."]}}